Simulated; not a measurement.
{"formula": "Sr5Cr3F19", "space_group": "P1", "property": "electric field gradients and quadrupole couplings", "method": {"name": "r²SCAN+U (U = 1 eV on Cr)", "program": "dft", "known_error": "In our tests on 74 crystals, none a known magnet or with a U, 83 quadrupole couplings lay typically 10% from the measured ones, but small ones can be far off, and in four salts with nearly degenerate d orbitals Fe's Mössbauer splittings were mostly 1.6 to 3 times too large."}, "notes": ["The gradients are for atoms at rest. Vzz is the tensor's principal value of largest size. A coupling is the size of eQVzz/h, for the isotope's tabulated quadrupole moment Q (Stone, IAEA, INDC(NDS)-0833, 2021). A site's number counts its element's sites in the structure's order.", "The gradients are those of the magnetic state, whose order, uneven filling of the orbitals or slight distortion can give a site a gradient or an asymmetry that the structure's symmetry forbids. Where it makes a site's atoms differ, the largest is given. An NQR line leaves out the hyperfine field of that order, which would split it.", "The remaining notes are on the crystal's structure and ground state.", "In our tests on five chlorides and bromides, the gap in r²SCAN with a U was up to 1.5 eV too narrow. We have tested no fluoride, whose gap may be several eV too narrow.", "r²SCAN+U can choose the wrong magnetic order, or give one to a crystal that really has none."], "caution": "Some of these results are doubtful; see the notes after them.", "structure": {"cell": {"a": 8.15, "b": 10.297, "c": 9.958, "alpha": 85.83, "beta": 72.51, "gamma": 73.69}, "sites": [["Sr", "1a", 0, 0, 0], ["Sr", "1a", 0.0021, 0.5266, 0.4982], ["Sr", "1a", 0.2894, 0.5427, 0.1023], ["Sr", "1a", 0.3794, 0.8818, 0.5422], ["Sr", "1a", 0.4417, 0.3623, 0.6908], ["Sr", "1a", 0.4873, 0.1905, 0.2868], ["Sr", "1a", 0.5592, 0.8315, 0.1041], ["Sr", "1a", 0.7665, 0.9701, 0.6812], ["Sr", "1a", 0.8651, 0.4015, 0.9581], ["Sr", "1a", 0.95, 0.18, 0.3572], ["Cr", "1a", 0.0939, 0.6851, 0.8214], ["Cr", "1a", 0.0937, 0.1743, 0.6642], ["Cr", "1a", 0.3443, 0.1482, 0.0002], ["Cr", "1a", 0.5934, 0.6193, 0.7766], ["Cr", "1a", 0.6257, 0.5407, 0.2948], ["Cr", "1a", 0.8424, 0.8238, 0.3436], ["F", "1a", 0.0919, 0.5278, 0.9356], ["F", "1a", 0.1275, 0.7605, -0.023], ["F", "1a", 0.0548, 0.0431, 0.555], ["F", "1a", 0.1027, 0.2085, 0.9922], ["F", "1a", 0.15, 0.5766, 0.6557], ["F", "1a", 0.1309, 0.3207, 0.7451], ["F", "1a", 0.2389, 0.1787, 0.1974], ["F", "1a", 0.2162, 0.0315, 0.7579], ["F", "1a", 0.2478, 0.4048, 0.3117], ["F", "1a", 0.3102, 0.9704, 0.02], ["F", "1a", 0.3575, 0.6174, 0.7693], ["F", "1a", 0.3662, 0.3264, 0.9823], ["F", "1a", 0.3182, 0.1634, 0.5276], ["F", "1a", 0.4133, 0.6662, 0.2715], ["F", "1a", 0.4141, 0.9657, 0.3134], ["F", "1a", 0.4971, 0.6742, 0.9698], ["F", "1a", 0.4731, 0.1267, 0.8041], ["F", "1a", 0.572, 0.0757, 0.0374], ["F", "1a", 0.5652, 0.8031, 0.7124], ["F", "1a", 0.6775, 0.5456, 0.5946], ["F", "1a", 0.4984, 0.4531, 0.449], ["F", "1a", 0.6081, 0.4399, 0.8471], ["F", "1a", 0.5924, 0.4194, 0.1722], ["F", "1a", 0.6556, 0.9667, 0.4528], ["F", "1a", 0.6621, 0.7102, 0.3782], ["F", "1a", 0.6915, 0.1875, 0.556], ["F", "1a", 0.7562, 0.6032, 0.1222], ["F", "1a", 0.7931, 0.8843, 0.1724], ["F", "1a", 0.8301, 0.5828, 0.7792], ["F", "1a", 0.8443, 0.805, 0.8837], ["F", "1a", 0.8034, 0.1663, 0.1823], ["F", "1a", 0.8467, 0.4245, 0.3109], ["F", "1a", 0.8964, 0.7743, 0.5175], ["F", "1a", 0.8835, 0.1678, 0.8172], ["F", "1a", 0.9728, 0.3032, 0.555], ["F", "1a", 0.9994, 0.9347, 0.2999], ["F", "1a", 1.0207, 0.6625, 0.2708], ["F", "1a", 1.1125, 0.8313, 0.7]], "relaxed_in": "r²SCAN+U (U = 1 eV on Cr)", "starting_structure": "a calculated one from the Materials Project"}, "values": {"sites": {"Sr1": {"Vzz_1e21_V_per_m2": 9.28, "asymmetry": 0.35, "isotope": "87Sr", "quadrupole_coupling_size_MHz": 68.4, "highest_NQR_line_MHz": 11.3}, "Sr2": {"Vzz_1e21_V_per_m2": 5.0, "asymmetry": 0.88, "isotope": "87Sr", "quadrupole_coupling_size_MHz": 36.9, "highest_NQR_line_MHz": 5.74}, "Sr3": {"Vzz_1e21_V_per_m2": 3.53, "asymmetry": 0.45, "isotope": "87Sr", "quadrupole_coupling_size_MHz": 26.1, "highest_NQR_line_MHz": 4.27}, "Sr4": {"Vzz_1e21_V_per_m2": -10.4, "asymmetry": 0.86, "isotope": "87Sr", "quadrupole_coupling_size_MHz": 76.5, "highest_NQR_line_MHz": 12.0}, "Sr5": {"Vzz_1e21_V_per_m2": 4.42, "asymmetry": 0.3, "isotope": "87Sr", "quadrupole_coupling_size_MHz": 32.6, "highest_NQR_line_MHz": 5.39}, "Sr6": {"Vzz_1e21_V_per_m2": -7.16, "asymmetry": 0.83, "isotope": "87Sr", "quadrupole_coupling_size_MHz": 52.8, "highest_NQR_line_MHz": 8.29}, "Sr7": {"Vzz_1e21_V_per_m2": 6.69, "asymmetry": 0.89, "isotope": "87Sr", "quadrupole_coupling_size_MHz": 49.3, "highest_NQR_line_MHz": 7.67}, "Sr8": {"Vzz_1e21_V_per_m2": -5.96, "asymmetry": 0.59, "isotope": "87Sr", "quadrupole_coupling_size_MHz": 43.9, "highest_NQR_line_MHz": 7.11}, "Sr9": {"Vzz_1e21_V_per_m2": -4.48, "asymmetry": 0.44, "isotope": "87Sr", "quadrupole_coupling_size_MHz": 33.1, "highest_NQR_line_MHz": 5.42}, "Sr10": {"Vzz_1e21_V_per_m2": -3.92, "asymmetry": 0.34, "isotope": "87Sr", "quadrupole_coupling_size_MHz": 28.9, "highest_NQR_line_MHz": 4.77}, "Cr1": {"Vzz_1e21_V_per_m2": 5.41, "asymmetry": 0.4, "Vzz_axis": "towards a neighbouring F", "isotope": "53Cr", "quadrupole_coupling_size_MHz": 19.6, "highest_NQR_line_MHz": 10.1}, "Cr2": {"Vzz_1e21_V_per_m2": -1.81, "asymmetry": 0.33, "Vzz_axis": "towards a neighbouring F", "isotope": "53Cr", "quadrupole_coupling_size_MHz": 6.58, "highest_NQR_line_MHz": 3.35}, "Cr3": {"Vzz_1e21_V_per_m2": 1.58, "asymmetry": 0.71, "Vzz_axis": "at 89° to its shortest bond (to F)", "isotope": "53Cr", "quadrupole_coupling_size_MHz": 5.72, "highest_NQR_line_MHz": 3.09}, "Cr4": {"Vzz_1e21_V_per_m2": -2.15, "asymmetry": 0.63, "Vzz_axis": "towards a neighbouring F", "isotope": "53Cr", "quadrupole_coupling_size_MHz": 7.78, "highest_NQR_line_MHz": 4.14}, "Cr5": {"Vzz_1e21_V_per_m2": 6.54, "asymmetry": 0.15, "Vzz_axis": "towards a neighbouring F", "isotope": "53Cr", "quadrupole_coupling_size_MHz": 23.7, "highest_NQR_line_MHz": 11.9}, "Cr6": {"Vzz_1e21_V_per_m2": 3.38, "asymmetry": 0.08, "Vzz_axis": "towards a neighbouring F", "isotope": "53Cr", "quadrupole_coupling_size_MHz": 12.3, "highest_NQR_line_MHz": 6.13}, "F1": {"Vzz_1e21_V_per_m2": 7.39, "asymmetry": 0.46}, "F2": {"Vzz_1e21_V_per_m2": 8.27, "asymmetry": 0.54}, "F3": {"Vzz_1e21_V_per_m2": 6.67, "asymmetry": 0.35}, "F4": {"Vzz_1e21_V_per_m2": 8.16, "asymmetry": 0.39}, "F5": {"Vzz_1e21_V_per_m2": 8.92, "asymmetry": 0.39}, "F6": {"Vzz_1e21_V_per_m2": 7.42, "asymmetry": 0.54}, "F7": {"Vzz_1e21_V_per_m2": 8.21, "asymmetry": 0.51}, "F8": {"Vzz_1e21_V_per_m2": 7.78, "asymmetry": 0.61}, "F9": {"Vzz_1e21_V_per_m2": -2.43, "asymmetry": 0.14}, "F10": {"Vzz_1e21_V_per_m2": 6.76, "asymmetry": 0.55}, "F11": {"Vzz_1e21_V_per_m2": 10.4, "asymmetry": 0.25}, "F12": {"Vzz_1e21_V_per_m2": 7.81, "asymmetry": 0.47}, "F13": {"Vzz_1e21_V_per_m2": 7.68, "asymmetry": 0.23}, "F14": {"Vzz_1e21_V_per_m2": 7.27, "asymmetry": 0.14}, "F15": {"Vzz_1e21_V_per_m2": -2.03, "asymmetry": 0.31}, "F16": {"Vzz_1e21_V_per_m2": 7.18, "asymmetry": 0.41}, "F17": {"Vzz_1e21_V_per_m2": 7.35, "asymmetry": 0.55}, "F18": {"Vzz_1e21_V_per_m2": 6.85, "asymmetry": 0.38}, "F19": {"Vzz_1e21_V_per_m2": 7.89, "asymmetry": 0.54}, "F20": {"Vzz_1e21_V_per_m2": 7.8, "asymmetry": 0.36}, "F21": {"Vzz_1e21_V_per_m2": 9.52, "asymmetry": 0.24}, "F22": {"Vzz_1e21_V_per_m2": 6.38, "asymmetry": 0.53}, "F23": {"Vzz_1e21_V_per_m2": 8.66, "asymmetry": 0.05}, "F24": {"Vzz_1e21_V_per_m2": 6.71, "asymmetry": 0.11}, "F25": {"Vzz_1e21_V_per_m2": 10.1, "asymmetry": 0.38}, "F26": {"Vzz_1e21_V_per_m2": -2.3, "asymmetry": 0.47}, "F27": {"Vzz_1e21_V_per_m2": 7.45, "asymmetry": 0.51}, "F28": {"Vzz_1e21_V_per_m2": 8.05, "asymmetry": 0.3}, "F29": {"Vzz_1e21_V_per_m2": 7.77, "asymmetry": 0.3}, "F30": {"Vzz_1e21_V_per_m2": 8.54, "asymmetry": 0.12}, "F31": {"Vzz_1e21_V_per_m2": -1.72, "asymmetry": 0.9}, "F32": {"Vzz_1e21_V_per_m2": 8.03, "asymmetry": 0.35}, "F33": {"Vzz_1e21_V_per_m2": 7.18, "asymmetry": 0.53}, "F34": {"Vzz_1e21_V_per_m2": 6.27, "asymmetry": 0.52}, "F35": {"Vzz_1e21_V_per_m2": 7.23, "asymmetry": 0.24}, "F36": {"Vzz_1e21_V_per_m2": 9.48, "asymmetry": 0.25}, "F37": {"Vzz_1e21_V_per_m2": 7.94, "asymmetry": 0.3}, "F38": {"Vzz_1e21_V_per_m2": 7.33, "asymmetry": 0.35}}}, "ground_state": {"method": "r²SCAN+U", "program": "dft", "energy_above_hull_meV_per_atom": 41, "magnetic_order": "ferrimagnetic", "kind_of_order_is_decided_in_this_method": false}, "notes_on_the_results": {"notes": ["By Löwdin's projections, Cr1's d orbitals hold 4.05 electrons, and dxy + dx²−y² − (dxz + dyz)/2 − dz² is +0.05, with z along the axis of Vzz; Cr5's d orbitals hold 4.05 electrons, and dxy + dx²−y² − (dxz + dyz)/2 − dz² is +0.08, with z along the axis of Vzz; Cr6's d orbitals hold 4.07 electrons, and dxy + dx²−y² − (dxz + dyz)/2 − dz² is +0.03, with z along the axis of Vzz. These counts move charge from anions to cations, so they compare only between sites with like neighbours, and to about 0.03 electron. A positive imbalance makes Vzz more positive, but uneven p orbitals, which aren't counted, often outweigh it.", "Where the asymmetry is near 1, Vzz's sign and axis say little.", "The remaining notes are on the crystal's structure and ground state.", "The crystal's relaxation moved far from the starting structure.", "Started from a learned potential's guess instead, DFT relaxes the crystal into another form, with space group P1 and 13.85 Å³ per atom, which is 12 meV per atom lower.", "Another structure of this formula, one from the Materials Project in space group P1 too but with its atoms arranged differently, lies 37 meV per atom below the crystal.", "The magnetic order is undecided, since the lowest states are too close to rank with confidence. Its opposed Cr moments are equal, as in an antiferromagnet, and it counts as ferrimagnetic only because no symmetry relates their sites."]}, "run_times": {"this_property": ["r²SCAN+U single point with electric field gradients (54 atoms, 72 k-points, spin-polarised): 9.5 min on 16 vCPUs (Intel Xeon).", "r²SCAN+U single point (54 atoms, 72 k-points, spin-polarised): 4.9 min on 16 vCPUs (AMD EPYC).", "Together these used 3.8 vCPU-hours."]}}